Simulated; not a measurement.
{"material": "CoSn₂", "family": "compounds of solder joints and wire bonds", "design": {"compound": "CoSn2", "pad": "Co", "solder": "Sn"}, "formula": "CoSn2", "started_from": "a measured structure of the plain compound (Annales de Chimie (Paris), page 175, 1969; Crystallography Open Database 1524261)", "space_group_of_that_start": "I4/mcm", "method": "r²SCAN, at 0 K, with the cell and atoms relaxed and without spin–orbit coupling", "check_against_measurements": {"summary": "For plain compounds the change of volume passed its check against diffraction, where differences between two missed by 1.6 percentage points (root mean square, 106 crystals), or 2.1 for those of Fe and Co (19). Differences in the heat missed calorimetry's by 11 kJ for each mole of atoms on 44 crystals, and by 9 on 8 of Fe and Co. Young's modulus was compared with measurements on 15, one of them calculated in another structure, while Fe₃Al, tried later, gave no value. The energy above rivals is unchecked.", "properties": {"change of volume": {"bar": "met", "least_change_taken_as_resolved": "2.2 percentage points"}, "heat of reaction": {"bar": "missed, with an error in a change of 11 kJ for each mole of atoms, against a bar of 8 and 27 for predicting no change", "least_change_taken_as_resolved": "11.1 kJ/mol of atoms"}, "Young's modulus": {"bar": "missed, with an error in a ratio of a factor of 1.33, against a bar of 1.22 and 1.58 for predicting no change", "least_change_taken_as_resolved": "34%"}}}, "warnings": "The compound is in the lowest of the ordered structures that were tried, which isn't always the one that is known, and it may form only when hot or under pressure. Most measured compounds of Cu, Ni, Fe and Co give out more heat than is calculated, so a positive heat needn't mean that one doesn't form. The rivals are the elements and a list of binary compounds, calculated in the same way, with no solid solutions or ternary compounds. Phonons aren't tested.", "volume_change_on_forming_from_the_solid_elements_percent": -17.82, "heat_of_formation_kJ_per_mole_of_atoms": 2.48, "energy_above_its_rivals_kJ_per_mole_of_atoms": 3.26, "rivals_lowest_mixture_by_shares_of_the_atoms": {"Sn": 0.333, "CoSn": 0.667}, "largest_move_of_an_atom_on_relaxing_angstrom": 0.08, "largest_strain_of_the_cells_shape_percent": 0.3, "passes_the_test_of_stability": true, "test_of_stability": "On relaxing, no atom moves by over 0.6 Å and the cell's shape strains by at most 12%. The crystal also lies at most 5 kJ for each mole of atoms above its rivals, or, if the compound without additives already lies above its own rivals, at most 5 kJ more than that.", "volume_cubic_angstrom_per_atom": 18.011, "density_g_per_cm3": 9.107, "structure_before_relaxing": {"cell_angstrom": [[-3.1825, 3.1825, 2.7285], [3.1825, -3.1825, 2.7285], [3.1825, 3.1825, -2.7285]], "symbols": ["Co", "Co", "Sn", "Sn", "Sn", "Sn"], "fractional_positions": [[0.25, 0.25, 0.0], [0.75, 0.75, 0.0], [0.658, 0.158, 0.816], [0.342, 0.842, 0.184], [0.158, 0.342, 0.5], [0.842, 0.658, 0.5]]}, "structure_after_relaxing": {"cell_angstrom": [[-3.1538, 3.1538, 2.7162], [3.1538, -3.1538, 2.7162], [3.1538, 3.1538, -2.7162]], "symbols": ["Co", "Co", "Sn", "Sn", "Sn", "Sn"], "fractional_positions": [[0.25, 0.25, 0.0], [0.75, 0.75, 0.0], [0.66687, 0.16687, 0.83374], [0.33313, 0.83313, 0.16626], [0.16687, 0.33313, 0.5], [0.83313, 0.66687, 0.5]]}, "hill_moduli_GPa": {"young": 160.5, "bulk": 116.1, "shear": 63.2}, "elastic_constants_in_the_relaxed_structures_axes_GPa": [[230.5, 57.6, 65.5, 0.0, -0.0, 0.0], [57.6, 230.5, 65.5, -0.0, -0.0, 0.0], [65.5, 65.5, 206.9, -0.0, -0.0, 0.0], [0.0, -0.0, -0.0, 46.6, -0.0, -0.0], [-0.0, -0.0, -0.0, -0.0, 46.6, -0.0], [0.0, 0.0, 0.0, -0.0, -0.0, 73.3]], "elasticity": "Voigt order xx, yy, zz, yz, xz, xy, with engineering shears, from stresses under strains of about 1% with the atoms relaxed. The moduli are Hill's means for random grains.", "run_times": ["r²SCAN relaxation of the cell (6 atoms): 1,284 s on 4 vCPUs (AMD EPYC).", "r²SCAN relaxation of the cell (6 atoms): 33 s on 16 vCPUs (AMD EPYC).", "r²SCAN relaxation in a strained cell, 6 runs (6 atoms): 54 to 250 s each on 16 vCPUs (AMD EPYC, Intel Xeon).", "r²SCAN bands in the DFT code (6 atoms): 56 s on 16 vCPUs (Intel Xeon)."]}